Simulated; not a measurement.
{"formula": "Ag4MgO6", "space_group": "R-3m", "property": "spin–orbit splittings at the band edges", "method": {"name": "r²SCAN with spin–orbit coupling", "program": "dft", "known_error": "In our tests on 11 semiconductors with no atom heavier than tellurium, r²SCAN's split-off energies were typically 5% under the measured ones (in Carrier and Wei, arXiv:cond-mat/0403409), while its gaps are usually too narrow, and its spin splittings have had only one test against measurement (Sakano et al., arXiv:1205.3005)."}, "notes": ["The bands, and so the gap, were made self-consistent with spin–orbit coupling, with no atom moved.", "The crystal has an inversion, which with time reversal keeps every level twofold, so no band's spins are split.", "Coordinates of k are in the reciprocal axes of the conventional cell."], "caution": "The crystal's structure or ground state is in some doubt; see the notes after the results.", "values": {"r²SCAN_gap_without_the_coupling_eV": 0.13, "r²SCAN_gap_with_the_coupling_eV": 0.09, "valence_top_at": "Γ", "conduction_bottom_at": "near k = (0.04, 0.48, 1)", "valence_spin_splitting_meV": 0, "valence_spin_splitting_coefficient_α_eV_Å": 0, "conduction_spin_splitting_meV": 0, "conduction_spin_splitting_coefficient_α_eV_Å": 0}, "structure": {"cell": {"a": 6.737, "c": 13.396}, "sites": [["Ag", "3a", 0, 0, 0], ["Ag", "9e", 0.5, 0, 0], ["Mg", "3b", 0, 0, 0.5], ["O", "18h", 0.1371, 0.8629, 0.6004]], "relaxed_in": "r²SCAN", "starting_structure": "a calculated one from the Materials Project"}, "ground_state": {"method": "r²SCAN", "program": "dft", "energy_above_hull_meV_per_atom": 88, "magnetic_order": "none"}, "notes_on_the_results": {"notes": ["Without the coupling, neither edge is a threefold level that lies clear of the other bands, so no split-off energy is given.", "The remaining notes are on the crystal's structure and ground state.", "In r²SCAN, a gap as narrow as this crystal's is often half the real one, or less."]}, "run_times": {"this_property": ["r²SCAN+SOC single point with band energies (11 atoms, 80 k-points, with a search for the band edges over many further k-points): 8 s on 16 vCPUs (AMD EPYC)."]}}